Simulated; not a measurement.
{"title": "Infrared bands before and after a step. Cl* + H* → HCl(g), with both atoms from the first of two neighbouring top atoms that aren't dimerised (SiH–Cl and SiH–H) on otherwise H-covered Ge(001)-2×1, with its top layer of Si", "sort": "recombinative desorption", "process": "epitaxy on Ge from the vapour, or its doping, pretreatment or contamination", "equation": "Cl* + H* → HCl(g)", "surface": "H-covered Ge(001)-2×1, with its top layer of Si: rows of dimers, of which one in eight is opened into two units like those of the dihydride. Each dangling bond bears H, except at the reacting site. The site is two neighbouring top atoms that aren't dimerised (Si and Si), of which the first bears Cl and the second H. Each also has an outer H. In this step both atoms leave the first. A later move of H from the second, which would give a monohydride dimer, wasn't sought. In the equation, * marks a group on the surface.", "series": [{"series": "recombinative desorption, as the site changes (reaction: Cl* + H* → HCl(g); crystal: Ge; face: (001)-2×1; cover of the other sites: H; top layers: with its top layer of Si)", "what_changes": "the site", "here": "with both atoms from the first of two neighbouring top atoms that aren't dimerised (SiH–Cl and SiH–H)"}, {"series": "recombinative desorption, as the top layers change (reaction: Cl* + H* → HCl(g); crystal: Ge; face: (001)-2×1; cover of the other sites: H; site: two neighbouring top atoms that aren't dimerised, of which only the first reacts)", "what_changes": "the top layers", "here": "with its top layer of Si, with both atoms from the first of two neighbouring top atoms that aren't dimerised (SiH–Cl and SiH–H)"}, {"series": "recombinative desorption, as the reaction changes (crystal: Ge; face: (001)-2×1; cover of the other sites: H; site: two neighbouring top atoms that aren't dimerised, of which only the first reacts; top layers: with its top layer of Si)", "what_changes": "the reaction", "here": "Cl* + H* → HCl(g), with both atoms from the first of two neighbouring top atoms that aren't dimerised (SiH–Cl and SiH–H)"}], "method": {"structures": "The slab has 7 atomic layers, and was built at the bulk's r²SCAN+rVV10 lattice constants. Its lowest two layers are held, as is the underside's ending of H. The top's reconstruction and cover were chosen, and weren't tested against others. A learned potential (or in a few steps a rule) proposed the step's product, and r²SCAN+rVV10 in our DFT code relaxed it and the surface before the step. Lower forms may exist. The periodic cell is 16.00 by 16.00 Å at 90°, with about 10 Å of vacuum along z. For this record each method relaxed all but the 64 held atoms again, in that same cell, by our quasi-Newton optimiser on VASP's forces, to 0.015 eV/Å unless a doubt says otherwise.", "dft": "Plane-wave PAW DFT in VASP 6.6.1, with a cutoff of 520 eV, the single k-point (0.25, 0.25), Gaussian smearing of 0.02 eV, a dipole correction, and no spin unless a note says so. The slab's Ge has no semicore shells, but for some or all of the atoms that move. A value is r²SCAN+rVV10's unless it names another method.", "vibrations": "Each method's force constants are from central differences of its forces, at ±0.03 Å, or ±0.015 Å for an H on C, N, O, F or another H. Only the atoms whose positions are listed move: the added and the reacting groups, some other groups whose bond to H the step stretches, shortens or turns, and some of the atoms that hold them. The others are held in place, and atoms that a translation of the slab relates share their constants.", "bands": "A band gathers nearby modes with one assignment, and gives their summed intensity and their mean wavenumber, weighted by the intensities of r²SCAN+rVV10's modes. Another method's modes, and those with every moving H replaced by D, are matched by overlap, and left out where that is poor. Modes under 300 cm⁻¹ aren't given, nor the slab's own, nor most that are dark because like groups move out of phase. A band's coupling is the kinetic energy that the held neighbours would have as free masses, as a share of its own. It's stated from 4%, where the band is less sure, and the band is left out from 8%, or from 30% for a ligand's own motion. Some that are given still lie among the slab's own phonons, and would mix with them.", "assignments": "Our code makes the assignments, by each bond's share of the potential energy and the bends' kinetic energies. Shares are rough for bends, and for bonds in a ring or a bridge, so a name with a share under half is unsure too. “On” lists a group's bonded neighbours, and a dash says nothing of a bond's order. Symmetric and antisymmetric compare a bridge's bonds to like atoms, and otherwise the like bonds of the atom that is named first. A force constant is the Cartesian one between the bond's two atoms, along the bond, and not a valence one.", "intensities": "An intensity is the usual double-harmonic one, per mole of cells, for only the named directions of the field. The normal one is from the slope of the whole cell's dipole, so it includes the slab's screening, and is that for a field in the vacuum. That slope is found from the forces in fields of ±0.1 V/Å. The in-plane one sums both directions, from PBEsol's Born charges by perturbation theory, with no dipole correction. These are rough on so few k-points, and what their sum misses zero by is taken off the slab's own heavy atoms. ", "anharmonicity": "“With anharmonicity” is an estimate for stretches of H, which takes each bond as a Morse oscillator whose exponent is from DFT's forces at ±0.06 Å, with one exponent for all of a carbon's H. It's rough for hydrogen-bonded groups."}, "known_errors": ["Against 31 measured bands of groups on semiconductors, r²SCAN+rVV10's wavenumbers (with anharmonicity for stretches of H, and otherwise harmonic) are a median 0.6% off, or 12 cm⁻¹, with 12 too high. 30 are within 6%, and the worst is 7% off. Of 23 differences of 20 cm⁻¹ or more between like bands, 23 have the right sign, and their median error is 30%. That passed our marks, which were a median of 2.5%, nine in ten within 6%, four signs in five, and differences to 50%.", "Intensities weren't checked on surfaces. In 21 measured bands of 8 small gases, r²SCAN+rVV10's are a median 18% off, and lie between 0.7 and 1.6 times the measured ones, which are themselves unsure by 10 to 20%.", "On 10 structures, letting one more shell of atoms move moved the bands above 1200 cm⁻¹ by a median of under 0.1% (at most 0.9%), and moved or split the lower ones by a median 0.7% (at most 7.4%). The former's intensities of over 10 km/mol changed by a median of under 1% (at most 87%).", "On 10 structures, a cutoff of 800 eV with finer grids (or on a metal a finer k-mesh and semicore shells) moved the bands above 1200 cm⁻¹ by a median 0.4% (at most 0.9%), and moved or split the lower ones by a median 0.2% (at most 2.1%). The former's intensities of over 10 km/mol changed by a median 3% (at most 25%).", "Wavenumbers are unscaled, and are for this one structure at rest, with its periodic images moving in phase. Overtones, Fermi resonances, line widths, temperature, other conformers and sites, and coupling to groups that are held are all left out."], "before_the_step": {"moving_atoms": "Si₂H₃Cl", "modes_given": "10 of 18", "bands": [{"assignment": "Si–H stretch of SiH₂ on two Ge", "at": "Si12", "modes": 1, "harmonic_per_cm": {"r²SCAN+rVV10": 2224, "rev-vdW-DF2": 2149, "PBEsol": 2140}, "with_anharmonicity_per_cm": 2148, "harmonic_with_D_per_cm": 1602, "bond_Å": {"r²SCAN+rVV10": 1.483, "rev-vdW-DF2": 1.495, "PBEsol": 1.5}, "force_constant_eV_per_Å2": 16.9}, {"assignment": "Si–H stretch of SiH₂ on two Ge", "at": "Si12", "modes": 1, "harmonic_per_cm": {"r²SCAN+rVV10": 2156, "rev-vdW-DF2": 2084, "PBEsol": 2080}, "with_anharmonicity_per_cm": 2076, "harmonic_with_D_per_cm": 1547, "bond_Å": {"r²SCAN+rVV10": 1.493, "rev-vdW-DF2": 1.505, "PBEsol": 1.509}, "force_constant_eV_per_Å2": 15.9}, {"assignment": "Si–H stretch of SiH on Cl and two Ge", "at": "Si11", "modes": 1, "harmonic_per_cm": {"r²SCAN+rVV10": 2145, "rev-vdW-DF2": 2067, "PBEsol": 2048}, "with_anharmonicity_per_cm": 2064, "harmonic_with_D_per_cm": 1542, "normal_intensity_km_per_mol": {"r²SCAN+rVV10": 0.1, "rev-vdW-DF2": 0.2, "PBEsol": 0.2}, "bond_Å": {"r²SCAN+rVV10": 1.493, "rev-vdW-DF2": 1.506, "PBEsol": 1.512}, "force_constant_eV_per_Å2": 15.8}, {"assignment": "scissor of SiH₂ on two Ge", "at": "Si12", "modes": 1, "harmonic_per_cm": {"r²SCAN+rVV10": 904, "rev-vdW-DF2": 872, "PBEsol": 849}, "harmonic_with_D_per_cm": 653}, {"assignment": "bend of SiH on Cl and two Ge", "at": "Si11", "modes": 1, "harmonic_per_cm": {"r²SCAN+rVV10": 762, "rev-vdW-DF2": 725, "PBEsol": 710}, "harmonic_with_D_per_cm": 561}, {"assignment": "bend of SiH on Cl and two Ge", "at": "Si11", "share_percent": 66, "mixed_with": "wag of SiH₂ on two Ge (28%)", "modes": 1, "harmonic_per_cm": {"r²SCAN+rVV10": 660, "rev-vdW-DF2": 621, "PBEsol": 620}, "harmonic_with_D_per_cm": 493, "normal_intensity_km_per_mol": {"r²SCAN+rVV10": 0.0, "rev-vdW-DF2": 0.0, "PBEsol": 0.0}}, {"assignment": "wag of SiH₂ on two Ge", "at": "Si12", "share_percent": 67, "mixed_with": "bend of SiH on Cl and two Ge (28%)", "modes": 1, "harmonic_per_cm": {"r²SCAN+rVV10": 651, "rev-vdW-DF2": 614, "PBEsol": 612}, "harmonic_with_D_per_cm": 484, "normal_intensity_km_per_mol": {"r²SCAN+rVV10": 0.0, "rev-vdW-DF2": 0.0, "PBEsol": 0.0}}, {"assignment": "twist of SiH₂ on two Ge", "at": "Si12", "modes": 1, "harmonic_per_cm": {"r²SCAN+rVV10": 599, "rev-vdW-DF2": 566, "PBEsol": 572}, "harmonic_with_D_per_cm": 425, "normal_intensity_km_per_mol": {"r²SCAN+rVV10": 0.0, "rev-vdW-DF2": 0.0, "PBEsol": 0.0}}, {"assignment": "Si–Cl stretch of Cl on Si", "at": "Cl162", "modes": 1, "harmonic_per_cm": {"r²SCAN+rVV10": 528, "rev-vdW-DF2": 503, "PBEsol": 517}, "harmonic_with_D_per_cm": 518, "bond_Å": {"r²SCAN+rVV10": 2.071, "rev-vdW-DF2": 2.091, "PBEsol": 2.077}, "force_constant_eV_per_Å2": 13.8}, {"assignment": "rock of SiH₂ on two Ge", "at": "Si12", "modes": 1, "harmonic_per_cm": {"r²SCAN+rVV10": 377, "rev-vdW-DF2": 358, "PBEsol": 355}, "harmonic_with_D_per_cm": 295, "normal_intensity_km_per_mol": {"r²SCAN+rVV10": 0.0, "rev-vdW-DF2": 0.0, "PBEsol": 0.0}}], "agreement": "rev-vdW-DF2's wavenumbers lie a mean 4.6% below r²SCAN+rVV10's, and it agrees on the order of 12 of 12 pairs of bands 20 to 200 cm⁻¹ apart. PBEsol's wavenumbers lie a mean 4.9% below r²SCAN+rVV10's, and it agrees on the order of 12 of 12 pairs of bands 20 to 200 cm⁻¹ apart.", "positions_Å": "Si11 7.71 8.00 14.12; Si12 12.15 8.00 14.17; H145 6.23 8.00 14.36; H146 13.55 8.00 14.68; H161 11.24 8.00 15.34; Cl162 8.54 8.00 16.02"}, "after_the_step": {"moving_atoms": "SiH₂", "modes_given": "6 of 9", "bands": [{"assignment": "Si–H stretch of SiH on two Ge", "at": "Si12", "modes": 1, "harmonic_per_cm": {"r²SCAN+rVV10": 2165, "rev-vdW-DF2": 2078, "PBEsol": 2094}, "with_anharmonicity_per_cm": 2084, "harmonic_with_D_per_cm": 1558, "in_plane_intensity_km_per_mol": {"PBEsol": 1.1}, "bond_Å": {"r²SCAN+rVV10": 1.492, "rev-vdW-DF2": 1.506, "PBEsol": 1.507}, "force_constant_eV_per_Å2": 16.4}, {"assignment": "antisymmetric stretch of H on two Si", "at": "H161", "modes": 1, "harmonic_per_cm": {"r²SCAN+rVV10": 1618, "rev-vdW-DF2": 1554, "PBEsol": 1602}, "harmonic_with_D_per_cm": 1152}, {"assignment": "bend of H on two Si", "at": "H161", "share_percent": 50, "mixed_with": "bend of SiH on two Ge (48%)", "modes": 1, "harmonic_per_cm": {"r²SCAN+rVV10": 770, "rev-vdW-DF2": 738, "PBEsol": 724}, "harmonic_with_D_per_cm": 567, "normal_intensity_km_per_mol": {"r²SCAN+rVV10": 1.8, "rev-vdW-DF2": 2.1, "PBEsol": 1.2}, "in_plane_intensity_km_per_mol": {"PBEsol": 0.6}}, {"assignment": "bend of SiH on two Ge", "at": "Si12", "modes": 1, "harmonic_per_cm": {"r²SCAN+rVV10": 642, "rev-vdW-DF2": 606, "PBEsol": 600}, "harmonic_with_D_per_cm": 484, "normal_intensity_km_per_mol": {"r²SCAN+rVV10": 0.0, "rev-vdW-DF2": 0.0, "PBEsol": 0.0}}, {"assignment": "bend of H on two Si", "at": "H161", "modes": 1, "harmonic_per_cm": {"r²SCAN+rVV10": 565, "rev-vdW-DF2": 535, "PBEsol": 511}, "harmonic_with_D_per_cm": 400, "normal_intensity_km_per_mol": {"r²SCAN+rVV10": 0.0, "rev-vdW-DF2": 0.0, "PBEsol": 0.0}}, {"assignment": "bend of SiH on two Ge", "at": "Si12", "share_percent": 55, "mixed_with": "bend of H on two Si (45%)", "modes": 1, "harmonic_per_cm": {"r²SCAN+rVV10": 397, "rev-vdW-DF2": 361, "PBEsol": 385}, "harmonic_with_D_per_cm": 285, "normal_intensity_km_per_mol": {"r²SCAN+rVV10": 0.0, "rev-vdW-DF2": 0.0, "PBEsol": 0.0}}], "agreement": "rev-vdW-DF2's wavenumbers lie a mean 5.4% below r²SCAN+rVV10's, and it agrees on the order of 3 of 3 pairs of bands 20 to 200 cm⁻¹ apart. PBEsol's wavenumbers lie a mean 4.9% below r²SCAN+rVV10's, and it agrees on the order of 3 of 3 pairs of bands 20 to 200 cm⁻¹ apart.", "positions_Å": "Si12 11.57 8.00 14.04; H146 12.14 8.00 15.42; H161 10.01 8.00 14.47"}, "difference_spectrum": {"about": "r²SCAN+rVV10's harmonic spectrum of the moving groups alone, after the step less before, for a field along the normal, with Gaussian lines 20 cm⁻¹ wide at half height. These are its largest peaks above 970 cm⁻¹ that come from the bands given, each as the km/mol of one line of the same height. A band that only shifts makes a loss beside a gain, though one of the two can be too low or too weak to be listed. Gases aren't included. Nor are any groups that were held, whose intensities can change by as much or more, as an adsorbate screens or turns them.", "peaks": [{"per_cm": 2224, "mostly": "Si–H stretch of SiH₂ on two Ge"}, {"per_cm": 2167, "mostly": "Si–H stretch of SiH on two Ge"}, {"per_cm": 2145, "mostly": "Si–H stretch of SiH₂ on two Ge"}, {"per_cm": 1618, "mostly": "antisymmetric stretch of H on two Si"}], "held_groups": "By PBEsol's forces in fields of ±0.1 V/Å, and with each bond as a local mode, the held bonds' stretches' summed normal intensity goes from 195 to 206 km/mol for 14 Si–H."}, "run_times": ["r²SCAN+rVV10 relaxation in VASP, after a rough warm-up in PBEsol, 2 runs (160 to 162 atoms): 1,224 to 2,021 s each on 32 vCPUs (AMD EPYC).", "r²SCAN+rVV10 force constants and dipole derivatives by finite differences in VASP, after a rough warm-up in PBEsol, 3 runs (160 to 162 atoms): 4,653 to 9,511 s each on 32 vCPUs (AMD EPYC, Intel Xeon).", "r²SCAN+rVV10 forces in two fields along the normal in VASP, after a rough warm-up in PBEsol, 2 runs (160 to 162 atoms): 991 to 1,162 s each on 32 vCPUs (AMD EPYC).", "rev-vdW-DF2 relaxation in VASP, after a rough warm-up in PBEsol, 2 runs (160 to 162 atoms): 1,346 to 1,963 s each on 16 vCPUs (AMD EPYC).", "rev-vdW-DF2 force constants and dipole derivatives by finite differences in VASP, after a rough warm-up in PBEsol, 2 runs (160 to 162 atoms): 5,423 to 12,427 s each on 16 vCPUs (AMD EPYC, Intel Xeon).", "rev-vdW-DF2 forces in two fields along the normal in VASP, after a rough warm-up in PBEsol, 2 runs (160 to 162 atoms): 1,144 to 1,576 s each on 16 vCPUs (AMD EPYC).", "PBEsol relaxation in VASP, after a rough warm-up in PBEsol, 2 runs (160 to 162 atoms): 985 to 1,106 s each on 16 vCPUs (AMD EPYC).", "PBEsol force constants and dipole derivatives by finite differences in VASP, after a rough warm-up in PBEsol, 2 runs (160 to 162 atoms): 3,450 to 8,281 s each on 16 vCPUs (AMD EPYC).", "PBEsol Born charges by perturbation theory in VASP, after a rough warm-up in PBEsol, 2 runs (160 to 162 atoms): 2,327 to 2,796 s each on 16 vCPUs (Intel Xeon).", "PBEsol forces in two fields along the normal in VASP, after a rough warm-up in PBEsol, 2 runs (160 to 162 atoms): 554 to 1,046 s each on 16 vCPUs (AMD EPYC)."]}